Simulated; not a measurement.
{"formula": "Ba4In3Ge", "space_group": "Pmm2", "property": "electric field gradients and quadrupole couplings", "method": {"name": "r²SCAN", "program": "dft", "known_error": "In our tests on 74 crystals, none a known magnet or with a U, 83 quadrupole couplings lay typically 10% from the measured ones, but small ones can be far off, and in four salts with nearly degenerate d orbitals Fe's Mössbauer splittings were mostly 1.6 to 3 times too large."}, "notes": ["The gradients are for atoms at rest. Vzz is the tensor's principal value of largest size. A coupling is the size of eQVzz/h, for the isotope's tabulated quadrupole moment Q (Stone, IAEA, INDC(NDS)-0833, 2021). A site's number counts its element's sites in the structure's order.", "Spin–orbit coupling is left out, which can move the gradients at and beside In. In our tests it moved some heavy elements' by next to nothing, and Bi's in Bi₂Se₃ by over half.", "The gradients are those of the magnetic state, whose order, uneven filling of the orbitals or slight distortion can give a site a gradient or an asymmetry that the structure's symmetry forbids. Where it makes a site's atoms differ, the largest is given. An NQR line leaves out the hyperfine field of that order, which would split it."], "caution": "Some of these results are doubtful; see the notes after them.", "values": {"sites": {"Ba1": {"Vzz_1e21_V_per_m2": 2.76, "asymmetry": 0.8, "isotope": "137Ba", "quadrupole_coupling_size_MHz": 15.7, "highest_NQR_line_MHz": 8.67}, "Ba2": {"Vzz_1e21_V_per_m2": 1.18, "asymmetry": 0.71, "isotope": "137Ba", "quadrupole_coupling_size_MHz": 6.72, "highest_NQR_line_MHz": 3.63}, "Ba3": {"Vzz_1e21_V_per_m2": 0.92, "asymmetry": 0.3, "isotope": "137Ba", "quadrupole_coupling_size_MHz": 5.25, "highest_NQR_line_MHz": 2.66}, "Ba4": {"Vzz_1e21_V_per_m2": -2.13, "asymmetry": 0.8, "isotope": "137Ba", "quadrupole_coupling_size_MHz": 12.1, "highest_NQR_line_MHz": 6.69}, "In1": {"Vzz_1e21_V_per_m2": 12.4, "asymmetry": 0.31, "Vzz_axis": "along b", "isotope": "115In", "quadrupole_coupling_size_MHz": 231, "highest_NQR_line_MHz": 38.3}, "In2": {"Vzz_1e21_V_per_m2": -4.43, "asymmetry": 0.21, "Vzz_axis": "along c", "isotope": "115In", "quadrupole_coupling_size_MHz": 82.7, "highest_NQR_line_MHz": 13.7}, "In3": {"Vzz_1e21_V_per_m2": 11.9, "asymmetry": 0.2, "Vzz_axis": "along b", "isotope": "115In", "quadrupole_coupling_size_MHz": 223, "highest_NQR_line_MHz": 37.0}, "Ge": {"Vzz_1e21_V_per_m2": -8.4, "asymmetry": 0.91, "isotope": "73Ge", "quadrupole_coupling_size_MHz": 39.8, "highest_NQR_line_MHz": 6.18}}}, "structure": {"cell": {"a": 4.8, "b": 5.036, "c": 13.116}, "sites": [["Ba", "1a", 0, 0, 0], ["Ba", "1b", 0, 0.5, 0.4916], ["Ba", "1c", 0.5, 0, 0.262], ["Ba", "1d", 0.5, 0.5, 0.7894], ["In", "1a", 0, 0, 0.7062], ["In", "1b", 0, 0.5, 0.1956], ["In", "1c", 0.5, 0, 0.5698], ["Ge", "1d", 0.5, 0.5, 0.0664]], "relaxed_in": "r²SCAN", "starting_structure": "a calculated one from the Alexandria database"}, "ground_state": {"method": "r²SCAN", "program": "dft", "energy_above_hull_meV_per_atom": 36, "magnetic_order": "antiferromagnetic"}, "notes_on_the_results": {"notes": ["By Löwdin's projections, In1's p orbital along the axis of Vzz holds 0.68 electrons, and the two across it 0.80 each on average; In2's p orbital along the axis of Vzz holds 0.78 electrons, and the two across it 0.67 each on average; In3's p orbital along the axis of Vzz holds 0.67 electrons, and the two across it 0.80 each on average. These counts move charge from anions to cations, so they compare only between sites with like neighbours, and to about 0.03 electron. In our tests an imbalance of under 0.2 electron followed the gradient poorly.", "At Ba1, Ba2, Ba3, Ba4 and Ge, a coarser mesh of k-points may change the gradient by up to a quarter, or by 0.04 × 10²¹ V/m² where it is small.", "Where the asymmetry is near 1, Vzz's sign and axis say little.", "The remaining notes are on the crystal's structure and ground state.", "Only some starts reach its moments, and DFT often gives such a metal moments that the real one lacks, so this one's may not be real.", "In its magnetic order, a distortion shifts atoms by up to 0.01 Å, which is averaged out in the structure that is given."]}, "run_times": {"this_property": ["r²SCAN single point with electric field gradients, 2 runs (16 atoms, spin-polarised): 2.1 min (144 k-points) and 4.8 min (300 k-points) on 16 vCPUs (AMD EPYC).", "r²SCAN single point (16 atoms, 144 k-points, spin-polarised): 3.4 min on 16 vCPUs (AMD EPYC).", "Together these used 2.7 vCPU-hours."]}}